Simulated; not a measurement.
{"formula": "Y3GaTe6", "space_group": "Cmc2_1", "property": "spin–orbit splittings at the band edges", "method": {"name": "r²SCAN with spin–orbit coupling", "program": "dft", "known_error": "In our tests on 11 semiconductors with no atom heavier than tellurium, r²SCAN's split-off energies were typically 5% under the measured ones (in Carrier and Wei, arXiv:cond-mat/0403409), while its gaps are usually too narrow, and its spin splittings have had only one test against measurement (Sakano et al., arXiv:1205.3005)."}, "notes": ["The bands, and so the gap, were made self-consistent with spin–orbit coupling, with no atom moved.", "Coordinates of k are in the reciprocal axes of the conventional cell.", "The remaining notes are on the crystal's structure and ground state.", "Without spin–orbit coupling, a narrow gap in r²SCAN+rVV10 of a compound of Sb, Te, Hg or Tl can be too wide as well as too narrow.", "With spin–orbit coupling a gap in r²SCAN+rVV10 is usually too narrow, so it needn't be nearer the real one than the gap without."], "caution": "The crystal's structure or ground state is in some doubt; see the notes after the results.", "values": {"r²SCAN_gap_without_the_coupling_eV": 0.99, "r²SCAN_gap_with_the_coupling_eV": 0.84, "valence_top_at": "Γ", "conduction_bottom_at": "near k = (0, 0.04, 0.31)", "valence_spin_splitting_meV": 0, "valence_spin_splitting_coefficient_α_eV_Å": "under 0.05", "conduction_spin_splitting_meV": 4}, "structure": {"cell": {"a": 12.056, "b": 14.832, "c": 7.184}, "sites": [["Y", "4a", 0, 0.0938, 0], ["Y", "8b", 0.1809, 0.4034, 0.1126], ["Ga", "4a", 0, 0.295, 0.6459], ["Te", "4a", 0, 0.2789, 0.2848], ["Te", "4a", 0, 0.4597, 0.7949], ["Te", "8b", 0.1641, 0.0395, 0.3036], ["Te", "8b", 0.1696, 0.2305, 0.8319]], "relaxed_in": "r²SCAN+rVV10", "starting_structure": "a calculated one from the Alexandria database"}, "ground_state": {"method": "r²SCAN+rVV10", "program": "dft", "energy_above_hull_meV_per_atom": 48, "magnetic_order": "none"}, "notes_on_the_results": {"notes": ["Without the coupling, neither edge is a threefold level that lies clear of the other bands, so no split-off energy is given.", "Spins at the valence edge: the band's two branches lie within 1 meV of each other. Near Γ they have no splitting that is linear in k, or one with a coefficient under 0.05 eV Å. The fit gives about 0.015, which is too small to be resolved here.", "Spins at the conduction edge: the band's two branches lie 4.1 meV apart. The edge lies 0.165 Å⁻¹ from the zone-boundary point k = (0, 0, 0.5), where time reversal makes them meet, and 209 meV lower than the band there. That is more than the splitting, so the edge has been moved by something else, and no linear coefficient describes it.", "The remaining notes are on the crystal's structure and ground state.", "The ground state's band edges weren't searched for again with spin–orbit coupling, so its gap with that may be too wide."]}, "run_times": {"this_property": ["r²SCAN single point (20 atoms, 16 k-points): 18 s on 4 vCPUs (AMD EPYC).", "r²SCAN single point (20 atoms, 72 k-points): 15 s on 16 vCPUs (AMD EPYC).", "r²SCAN single point with band energies, 3 runs (20 atoms, 48 k-points): from 13 s (bands at 6 k-points) to 33 s (bands at 57 k-points) on 16 vCPUs (AMD EPYC), summing to 70 s.", "r²SCAN+SOC single point with band energies (20 atoms, 24 k-points, with a search for the band edges over many further k-points): 2.8 min on 16 vCPUs (AMD EPYC).", "Together these used 68 vCPU-minutes."]}}